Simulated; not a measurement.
{"formula": "C2H6N2O2", "space_group": "P2_1/c", "property": "band gap", "method": {"name": "HSE06, without phonons or spin–orbit coupling, but for the values that name the coupling", "program": "dft", "known_error": "In our tests on crystals of molecules or rare-gas atoms, HSE06's gap was 2 to 4.6 eV narrower than our G₀W₀'s and 3.8 narrower than one measured band gap, though 0.3 above one edge of absorption."}, "notes": ["Coordinates of k are in the reciprocal axes of the conventional cell."], "values": {"band_gap_eV": 6.48, "gap_type": "direct", "valence_top_at": "zone-boundary point k = (0.5, 0, 0)", "conduction_bottom_at": "zone-boundary point k = (0.5, 0, 0)", "least_direct_gap_eV": 6.48, "band_gap_with_spin_orbit_eV": 6.48}, "structure": {"cell": {"a": 7.229, "b": 6.873, "c": 9.764, "beta": 125.3}, "sites": [["C", "4e", 0.1923, 0.1139, 0.3269], ["C", "4e", 0.2023, 0.627, 0.2701], ["H", "4e", 0.0707, 0.6074, 0.4171], ["H", "4e", 0.1736, 0.7436, 0.1841], ["H", "4e", 0.2086, 0.4897, 0.2168], ["H", "4e", 0.2638, 0.1904, 0.0708], ["H", "4e", 0.3642, 0.6514, 0.3901], ["H", "4e", 0.4923, 0.0356, 0.3715], ["O", "4e", 0.2604, 0.0662, 0.1216], ["O", "4e", 0.2638, 0.1124, 0.4789], ["N", "4e", 0.0267, 0.6262, 0.299], ["N", "4e", 0.3472, 0.1129, 0.2886]], "relaxed_in": "r²SCAN+rVV10", "starting_structure": "a measured one from the Crystallography Open Database"}, "ground_state": {"method": "r²SCAN+rVV10", "program": "dft", "energy_above_hull_meV_per_atom": 257, "band_gap_eV": 5.3, "magnetic_order": "none"}, "notes_on_the_results": {"notes": ["Spin–orbit coupling doesn't change the gap in r²SCAN on this structure, and so is taken not to change HSE06's."]}, "run_times": {"this_property": ["HSE06 single point with band energies (48 atoms, 18 k-points, bands at 6 k-points): 40 s on 16 vCPUs (Intel Xeon).", "r²SCAN single point (48 atoms, 24 k-points): 16 s on 4 vCPUs (Intel Xeon).", "r²SCAN single point (48 atoms, 120 k-points): 15 s on 16 vCPUs (Intel Xeon).", "r²SCAN single point with band energies, 3 runs (48 atoms, 24 k-points): from 13 s (bands at 30 k-points) to 20 s (bands at 17 k-points) on 16 vCPUs (Intel Xeon), summing to 47 s.", "r²SCAN+SOC single point with band energies (48 atoms, 24 k-points, with a search for the band edges over many further k-points): 29 s on 16 vCPUs (Intel Xeon).", "Together these used 36 vCPU-minutes.", "Of these, the runs added for a study of the band edges with spin–orbit coupling (methods run: r²SCAN, r²SCAN+SOC) used 25 vCPU-minutes.", "A calculation may also rest on runs that weren't added for it."]}}